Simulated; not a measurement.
{"formula": "V3As2O9", "space_group": "P4bm", "property": "refractive index and optical absorption", "method": {"name": "r²SCAN+U+rVV10 by independent particles, moved to HSE06's gap, without excitons, local fields, phonons or spin–orbit coupling", "program": "dft", "known_error": "We have no test on magnets, and in our tests on 54 other crystals with direct gaps over 1.2 eV, it missed the refractive index measured below the gap by 3% on average."}, "notes": ["In a magnet one shift for all transitions is crude, and those within an ion's own shell, which colour many such crystals, are missing.", "The onsets share the error of HSE06's gap. In our tests on seven magnetic oxides of Ti or V, HSE06's gap was 0.9 to 2.2 eV wider than the measured one.", "The remaining notes are on the crystal's structure and ground state.", "r²SCAN+U+rVV10 can choose the wrong magnetic order, or give one to a crystal that really has none.", "A U can give moments to a compound with one d electron that really has none, as it does the metal SrVO₃, and VO₂, whose ions really pair."], "caution": "Some of these results are doubtful; see the notes after them.", "structure": {"cell": {"a": 9.048, "c": 4.178}, "sites": [["V", "2a", 0, 0, 0], ["V", "4c", 0.1136, 0.6136, 0.061], ["As", "4c", 0.298, 0.798, 0.6941], ["O", "2a", 0, 0, 0.3847], ["O", "4c", 0.1182, 0.6182, 0.4488], ["O", "4c", 0.4031, 0.9031, 0.9775], ["O", "8d", 0.1245, 0.8207, 0.9101]], "relaxed_in": "r²SCAN+U+rVV10 (U = 1 eV on V)", "starting_structure": "a calculated one from the Materials Project"}, "values": {"refractive_index_at_long_wavelengths": 2.09, "electronic_permittivity": 4.37, "refractive_index_at_589_nm": 2.14, "refractive_index_at_589_nm_by_polarisation": {"across c": 2.08, "along c": 2.27}, "birefringence_at_long_wavelengths": 0.177, "birefringence_at_589_nm": 0.187, "abbe_number": 28, "onset_of_direct_absorption_at_1_per_μm_eV": 3.99, "onset_above_band_gap_eV": 0.28, "onset_of_direct_absorption_at_10_per_μm_eV": 4.51, "direct_absorption_at_589_nm_per_μm": 0, "efficiency_of_an_ideal_solar_cell_0.5_μm_thick_by_direct_absorption_percent": 0.0}, "ground_state": {"method": "r²SCAN+U+rVV10", "program": "dft", "energy_above_hull_meV_per_atom": 28, "magnetic_order": "antiferromagnetic", "kind_of_order_is_decided_in_this_method": false}, "notes_on_the_results": {"notes": ["Every transition is moved up by 1.61 eV, which makes the least direct gap 3.87 eV, as in HSE06. The band gap in HSE06 is 3.71 eV, and without phonons nothing is absorbed between the two.", "The transition across r²SCAN+U+rVV10's least direct gap is weak: its Kane energy 2|p|²/m is 0.01 eV, as a mean over polarisations (0.02 across c and 0.01 along c). That is summed over the 2 transitions within about 0.03 eV of the lowest. The first transition at that point whose mean Kane energy is 1 eV or more lies 2.41 eV higher.", "Some polarisation reaches 1 per μm at 3.93 eV, and at 4.04 eV all of them do, a spread of 0.11 eV. By axis, it is first reached at 3.95 eV across c and 4.03 eV along c.", "Up to 11 eV, the mean ε₂, smoothed, has peaks of 0.84 at 4.5 eV, 2.3 at 5.5 eV and 7.0 at 8.3 eV.", "The order of its spins splits polarisations that the given structure makes alike, so the spread of the onsets is unsure, and the birefringence may owe something to that order.", "The remaining notes are on the crystal's structure and ground state.", "The crystal lies 28 meV per atom above another structure of this formula, one from the Materials Project in space group Cm.", "The magnetic order is undecided, since the lowest states are too close to rank with confidence."]}, "run_times": {"this_property": ["HSE06 single point with band energies (56 atoms, 10 k-points, bands at 7 k-points, spin-polarised): 4.2 min on 32 vCPUs (AMD EPYC).", "r²SCAN+U+rVV10 single point with independent-particle optics, 2 runs (56 atoms, 56 k-points, spin-polarised): 5.7 min (1 k-point for the optics, 136 empty bands) and 3.2 h (213 empty bands) on 16 vCPUs (AMD EPYC).", "Together these used 55 vCPU-hours."]}}